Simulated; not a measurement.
{"material": "amorphous Fe₆₂B₁₉Co₁₉", "nominal_atomic_percent": {"B": 19.0, "Co": 19.0, "Fe": 62.0}, "how_its_cells_were_made": "The learned potential PET-OMat-S 1.0 cooled 4 melts of about 100 atoms (starting temperature 2600 to 2700 K) at 72 to 75 K/ps, with its pressure corrected to DFT's, to 45% of their starting temperature, and then to 300 K in a few ps. VASP, in r²SCAN at one k-point, with collinear spin from a ferromagnetic start, then relaxed each glass's atoms and volume at 0 K. So fast a quench leaves more disorder than a real glass has, and the composition may really crystallise or unmix.", "cell": "Number 2 of 4. One cell's values scatter about the glass's.", "atoms_in_the_cell": {"B": 19, "Co": 19, "Fe": 62}, "structure": {"method": "A learned potential's quench, relaxed in r²SCAN by VASP.", "cubic_cell_side_angstrom": 10.166, "positions_angstrom": {"B": [[4.3, 6.54, 4.65], [4.66, 0.9, 0.79], [3.65, 2.03, 7.97], [0.65, 2.16, 9.31], [4.18, 3.31, 5.4], [0.58, 2.89, 7.58], [1.34, 9.81, 1.8], [0.28, 0.14, 5.94], [8.53, 3.92, 2.3], [4.68, 8.25, 8.74], [4.41, 9.55, 6.2], [8.0, 7.84, 5.6], [5.79, 5.01, 2.02], [9.38, 3.43, 6.41], [6.22, 3.99, 8.33], [3.14, 3.46, 2.54], [7.42, 5.17, 8.71], [0.65, 6.49, 4.37], [2.59, 5.07, 9.82]], "Co": [[8.97, 6.02, 5.26], [1.74, 8.13, 0.72], [5.36, 2.61, 7.04], [1.81, 0.98, 7.6], [7.86, 2.1, 6.26], [7.44, 7.17, 9.59], [8.93, 1.37, 10.03], [6.02, 9.47, 9.72], [2.45, 7.5, 4.49], [0.25, 9.0, 7.5], [6.65, 3.21, 2.59], [0.7, 1.43, 1.2], [2.89, 9.42, 3.08], [0.82, 7.89, 2.8], [1.09, 4.18, 9.01], [8.77, 1.92, 2.26], [2.61, 5.76, 7.78], [6.21, 3.12, 4.91], [5.79, 5.08, 10.13]], "Fe": [[6.8, 0.99, 3.34], [4.87, 4.95, 6.44], [0.76, 9.96, 9.72], [10.13, 5.16, 7.31], [9.77, 5.49, 2.76], [9.19, 5.55, 9.66], [9.9, 8.54, 4.93], [3.66, 9.31, 0.29], [4.75, 2.95, 1.32], [8.45, 7.01, 7.46], [0.58, 4.45, 5.07], [7.65, 5.76, 1.46], [4.57, 4.64, 3.67], [5.68, 6.35, 8.13], [8.72, 3.4, 8.44], [2.93, 1.42, 9.77], [3.82, 5.17, 1.31], [4.56, 1.92, 3.65], [5.39, 7.38, 0.64], [9.43, 7.63, 0.9], [7.24, 5.11, 3.82], [2.08, 5.33, 3.09], [9.59, 1.15, 7.74], [7.07, 0.94, 8.21], [7.36, 3.34, 0.27], [4.47, 0.14, 8.0], [6.24, 8.61, 7.09], [1.04, 0.47, 3.82], [4.7, 8.62, 4.51], [5.16, 9.62, 2.26], [3.92, 7.48, 6.7], [2.52, 8.75, 8.33], [6.31, 6.7, 5.48], [2.54, 3.4, 6.89], [8.89, 0.76, 4.56], [0.7, 3.21, 2.85], [6.87, 0.96, 0.91], [3.43, 6.86, 9.64], [4.0, 4.03, 8.82], [2.47, 2.94, 4.35], [3.5, 7.33, 2.28], [7.28, 8.61, 1.56], [8.34, 9.66, 6.55], [6.09, 0.6, 5.72], [3.54, 1.28, 5.86], [9.8, 3.62, 0.68], [7.41, 4.61, 6.57], [5.82, 6.97, 3.03], [9.28, 9.76, 2.3], [0.71, 7.15, 8.92], [2.86, 1.34, 2.09], [2.75, 5.3, 5.41], [8.49, 9.27, 9.22], [8.42, 7.35, 3.36], [2.25, 9.4, 5.86], [1.12, 7.07, 6.42], [1.2, 5.83, 0.92], [2.15, 3.37, 0.75], [8.69, 3.29, 4.36], [0.66, 2.1, 5.62], [7.1, 9.04, 4.27], [5.37, 2.14, 9.39]]}}, "density": {"method": "The volume that VASP's r²SCAN gave after the learned potential's quench.", "known_error": "Against 31 measured amorphous metals it was 3% high on average, and its root-mean-square error in a change was 9%.", "g_per_cm3": 7.57}}